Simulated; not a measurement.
{"reaction": "ZrCl(NMe2)3 → Zr(NMe2)3 + Cl", "what": "Loss of Cl from chlorotris(dimethylamido)zirconium as a radical, in the gas", "ligands": {"NMe2": "dimethylamido"}, "about": "Each species is calculated as one uncharged molecule in vacuum, in its lowest form found, whatever its form in a real solid, liquid or vapour. Molecules are chosen to fill series, and some have never been made.", "series": ["Loss of Cl from MCl(NMe2)3 as a radical, in the gas", "Loss of X from Zr(NMe2)3X as a radical, in the gas", "Loss of Cl from ZrClZ3 as a radical, in the gas", "Loss of Cl from ZrClₙ(NMe2)₄₋ₙ as a radical, in the gas"], "method": {"program": "The DFT code, in Gaussian basis sets, with all electrons and scalar relativity (X2C).", "structures": "Shapes, conformers and spins were searched with the learned potential OrbMol-v2. The lowest few of each spin were then relaxed in PBE0-D3(BJ), which also gave the harmonic vibrations. That used x2c-TZVPPall on C and H, and the energies' basis on other atoms.", "energies": "Single points on those structures, each with a search for lower electronic states, in x2c-TZVPPall (quadruple zeta from K on) with added diffuse functions, and with no counterpoise correction. Open shells are unrestricted, and so is a singlet where that lowers it. Each species has the spin that is lowest in ωB97M-V, which is the main method. ωB97M(2) is a double hybrid. Its second-order term can fail badly for a partly filled d shell, above all in the first row.", "CCSD(T)": "On restricted Hartree–Fock orbitals, in x2c-TZVPPall, plus MP2's change on going to x2c-QZVPPall with added diffuse functions. Hf to Hg instead have cc-pwCVTZ-PP and cc-pwCVQZ-PP, with core potentials. The valence is correlated, with any shells just under it, and the rest is frozen. It isn't extrapolated to a complete basis.", "thermal_terms": "An ideal gas at 1 bar, of rigid rotors with PBE0-D3(BJ)'s unscaled harmonic vibrations. The entropy of modes under about 100 cm⁻¹ is damped by Grimme's formula. Only one conformer counts, so entropies and free energies of floppy molecules are rough. All the methods share these terms, and the spin–orbit shift.", "charges_and_bond_orders": "Intrinsic charges and spin populations come from the DFT code's own form of intrinsic atomic orbitals, and bond orders are Wiberg–Mayer indices in similar orbitals.", "spin_orbit_coupling": "Its shift is that of self-consistent two-component PBE0, in a triple-zeta basis with spin–orbit core potentials on heavy atoms. A light degenerate radical has its first-order lowering instead, and a free F, Cl or Br atom has its hydride's shift plus that lowering (an atom's from the DFT code's built-in PBE atom)."}, "check_against_measurements": "This reaction counts as unchecked, as the check had too few cases like it. On 30 measured transition metals' bond enthalpies (nearly all to F, Cl or methyl, and none of them to Zr or Hf), ωB97M-V is off by a mean of 18 kJ/mol (4.8%), and passes the marks that were set beforehand.", "check_of_the_search": "Of 139 random reactions that were searched again, with 2.5 times the effort and other random starts, 0 of 263 species and 2 of 32 saddles came out over 4 kJ/mol lower. The largest fall in a barrier was 41 kJ/mol (13%). The reaction enthalpies moved by a mean of 0.1 kJ/mol (0.04%). That leaves out 1 whose repeat hadn't ended.", "products_less_reactants": {"enthalpy_at_298_K_kJ_per_mol": {"ωB97M-V": 531.8, "PBE0-D3(BJ)": 520.0, "r²SCAN-D4": 524.5, "ωB97M(2)": 528.4, "CCSD(T)": 521.7}, "agreement": "The 5 values agree on its sign. They span 12 kJ/mol, or 2% of ωB97M-V's.", "its_parts_kJ_per_mol": {"ωB97M-V electronic energy": 538.2, "spin–orbit shift": -3.7, "PBE0-D3(BJ) zero-point energy": -4.4, "heating to 298 K": 1.7}, "PBE0-D3(BJ)_entropy_at_298_K_J_per_mol_K": 135, "ωB97M-V_Gibbs_energy_at_1_bar_kJ_per_mol": {"298 K": 492, "500 K": 463, "700 K": 434}, "D3(BJ)_dispersion's_part_of_PBE0's_value_kJ_per_mol": 11.9}, "the_broken_bond_in_PBE0-D3(BJ)": {"ligand": "Cl", "distances_Å": {"Zr–Cl": 2.417}, "bond_order": 0.78, "relaxed_force_constant_N_per_m": 179, "ligand's_intrinsic_charge_e": -0.5, "ligand's_Bader_charge_e": -0.72, "electronic_energy_to_part_the_unrelaxed_fragments_kJ_per_mol": 546, "their_relaxation_afterwards_kJ_per_mol": {"the rest": -19, "the ligand": 0}}, "ceilings_on_the_rate": {"method": "A rough ceiling, as no path was searched: the equilibrium constant, times the rate at which the two products would rejoin if every collision of hard spheres 5 Å across did so, and at most kT/h. A barrier to rejoining, a change of spin or the need to line up makes the real rate lower, perhaps by powers of ten. It's the forward rate alone, in the high-pressure limit, so a small molecule at a reactor's pressure can be far slower, and a surface far faster. The rates aren't checked against measurements, and an error of 10 kJ/mol changes one 8-fold at 300 °C. The methods share their entropies, whose error can be tenfold too, and isn't in the spread.", "200 °C": {"log10_of_the_rate_per_s": {"ωB97M-V": -41.7, "PBE0-D3(BJ)": -40.4, "r²SCAN-D4": -40.9, "ωB97M(2)": -41.3, "CCSD(T)": -40.6}, "spread_across_methods_in_powers_of_ten": 1.3, "in_ωB97M-V": {"set_by": "the products' parting", "ΔH_kJ_per_mol": 532, "log10_of_the_prefactor_of_exp(−ΔH/RT)_per_s": 17.0}}, "300 °C": {"log10_of_the_rate_per_s": {"ωB97M-V": -31.4, "PBE0-D3(BJ)": -30.4, "r²SCAN-D4": -30.8, "ωB97M(2)": -31.1, "CCSD(T)": -30.5}, "spread_across_methods_in_powers_of_ten": 1.1, "in_ωB97M-V": {"set_by": "the products' parting", "ΔH_kJ_per_mol": 532, "log10_of_the_prefactor_of_exp(−ΔH/RT)_per_s": 17.0}}, "400 °C": {"log10_of_the_rate_per_s": {"ωB97M-V": -24.2, "PBE0-D3(BJ)": -23.3, "r²SCAN-D4": -23.7, "ωB97M(2)": -24.0, "CCSD(T)": -23.4}, "spread_across_methods_in_powers_of_ten": 0.9, "in_ωB97M-V": {"set_by": "the products' parting", "ΔH_kJ_per_mol": 531, "log10_of_the_prefactor_of_exp(−ΔH/RT)_per_s": 17.0}}}, "species": [{"species": "ZrCl(NMe2)3", "name": "chlorotris(dimethylamido)zirconium", "formula": "C6H18ClN3Zr", "spin": "singlet", "starts_relaxed": {"by the learned potential": 32, "by DFT, until clearly higher": 1}, "in_PBE0-D3(BJ)": {"bonds_to_the_centre": [{"ligand": "Cl", "count": 1, "distances_Å": {"Zr–Cl": 2.417}, "bond_order": 0.78, "relaxed_force_constant_N_per_m": 179, "ligand's_intrinsic_charge_e": -0.5}, {"ligand": "NMe2", "count": 3, "distances_Å": {"Zr–N": 2.021}, "bond_order": 1.03, "relaxed_force_constant_N_per_m": 305, "ligand's_intrinsic_charge_e": -0.27}], "angles_degrees": {"Cl–Zr–N": [111], "N–Zr–N": [108]}, "centre's_charge_e": {"intrinsic": 1.32, "Bader": 2.36}, "dipole_moment_D": 3.29, "highest_filled_level_eV": -6.41, "orbital_gap_eV": 6.03, "zero_point_energy_kJ_per_mol": 643.8, "entropy_at_298_K_J_per_mol_K": 556, "strongest_harmonic_infrared_bands_[cm⁻¹,km/mol]": [[978, 361], [1293, 154], [2976, 514], [3017, 203], [3045, 155]], "atoms_Å": "Zr 0.000 0.000 0.000; Cl -1.594 0.947 -1.551; C -1.613 -2.358 0.553; N -0.267 -1.996 0.174; C 0.576 -3.134 -0.075; H -2.113 -2.952 -0.224; H -2.231 -1.465 0.714; H -1.633 -2.937 1.486; H 0.674 -3.766 0.818; H 0.177 -3.767 -0.880; H 1.577 -2.810 -0.364; C -0.513 0.289 3.132; N -0.208 0.825 1.833; C -0.107 2.266 1.822; H 0.266 0.543 3.865; H -1.464 0.681 3.521; H -0.587 -0.798 3.088; H 0.105 2.637 0.810; H 0.703 2.624 2.472; H -1.040 2.746 2.146; C 3.020 1.016 -0.060; N 1.892 0.330 -0.629; C 2.139 -0.157 -1.967; H 3.895 0.356 0.017; H 3.319 1.881 -0.667; H 2.783 1.372 0.944; H 2.394 0.656 -2.659; H 2.957 -0.891 -1.990; H 1.249 -0.654 -2.376"}}, {"species": "Zr(NMe2)3", "name": "tris(dimethylamido)zirconium", "formula": "C6H18N3Zr", "spin": "doublet", "⟨S²⟩_in_ωB97M-V": 0.752, "starts_relaxed": {"by the learned potential": 32, "by DFT, until clearly higher": 1}, "in_PBE0-D3(BJ)": {"bonds_to_the_centre": [{"ligand": "NMe2", "count": 3, "distances_Å": {"Zr–N": 2.038}, "bond_order": 1.01, "relaxed_force_constant_N_per_m": 280, "ligand's_intrinsic_charge_e": -0.32}], "angles_degrees": {"N–Zr–N": [120]}, "centre's_charge_e": {"intrinsic": 0.97, "Bader": 1.82}, "centre's_intrinsic_spin_population": 1.06, "dipole_moment_D": 0.15, "highest_filled_level_eV": -3.89, "orbital_gap_eV": 3.01, "zero_point_energy_kJ_per_mol": 639.4, "entropy_at_298_K_J_per_mol_K": 526, "strongest_harmonic_infrared_bands_[cm⁻¹,km/mol]": [[549, 135], [982, 383], [1288, 153], [2968, 727], [3006, 228]], "atoms_Å": "Zr 0.000 0.000 0.000; C 1.768 2.464 -0.883; N 0.737 1.900 -0.054; C 0.171 2.877 0.843; H 2.158 1.722 -1.584; H 1.389 3.305 -1.481; H 2.613 2.841 -0.289; H 0.935 3.313 1.503; H -0.584 2.424 1.495; H -0.311 3.705 0.303; C -2.217 -1.719 1.071; N -1.838 -0.353 0.808; C -2.877 0.574 1.168; H -1.401 -2.409 0.830; H -3.095 -2.025 0.484; H -2.457 -1.877 2.132; H -3.108 0.536 2.243; H -2.591 1.600 0.924; H -3.810 0.362 0.627; C 2.380 -1.300 -1.291; N 0.989 -1.499 -0.965; C 0.509 -2.780 -1.409; H 2.557 -1.315 -2.376; H 3.017 -2.074 -0.840; H 2.740 -0.338 -0.911; H -0.555 -2.899 -1.192; H 0.632 -2.901 -2.495; H 1.046 -3.610 -0.926"}}, {"species": "Cl", "name": "chlorine atom", "formula": "Cl", "smiles": "[Cl]", "spin": "doublet", "⟨S²⟩_in_ωB97M-V": 0.752}], "run_times": ["search over shapes, conformers and spins, with the learned potential OrbMol-v2, 2 runs (28 to 29 atoms): 146 to 349 s each on 4 vCPUs (AMD EPYC).", "PBE0-D3(BJ) relaxations and vibrations, in the DFT code, 2 runs (28 to 29 atoms): 262 to 380 s each on 16 vCPUs (AMD EPYC).", "single points in four functionals, with PBE0's charges and bond orders, in the DFT code, 2 runs (28 to 29 atoms): 202 to 230 s each on 16 vCPUs (AMD EPYC).", "PBE0-D3(BJ) relaxations and vibrations, in the DFT code (1 atoms): 5 s on 4 vCPUs (Intel Xeon).", "single points in four functionals, with PBE0's charges and bond orders, in the DFT code (1 atoms): 7 s on 4 vCPUs (Intel Xeon).", "PBE0 single points without and with spin–orbit coupling, in the DFT code, 2 runs (28 to 29 atoms): 49 to 133 s each on 8 vCPUs (AMD EPYC).", "CCSD(T) in a triple-zeta basis, and MP2 in a quadruple-zeta one, in the DFT code, 2 runs (28 to 29 atoms): 54 to 113 s each on one H200.", "PBE0 single points without and with spin–orbit coupling, in the DFT code (2 atoms): 3 s on 4 vCPUs (AMD EPYC).", "CCSD(T) in a triple-zeta basis, and MP2 in a quadruple-zeta one, in the DFT code (1 atoms): 4 s on 4 vCPUs (AMD EPYC).", "PBE0-D3(BJ) single points of the two unrelaxed fragments, in the DFT code (28 atoms): 46 s on 8 vCPUs (AMD EPYC)."]}